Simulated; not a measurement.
{"formula": "BaSr2O3", "space_group": "Immm", "property": "spin–orbit splittings at the band edges", "method": {"name": "r²SCAN with spin–orbit coupling", "program": "dft", "known_error": "In our tests on 11 semiconductors with no atom heavier than tellurium, r²SCAN's split-off energies were typically 5% under the measured ones (in Carrier and Wei, arXiv:cond-mat/0403409), while its gaps are usually too narrow, and its spin splittings have had only one test against measurement (Sakano et al., arXiv:1205.3005)."}, "notes": ["The bands, and so the gap, were made self-consistent with spin–orbit coupling, with no atom moved.", "The crystal has an inversion, which with time reversal keeps every level twofold, so no band's spins are split.", "Coordinates of k are in the reciprocal axes of the conventional cell.", "The remaining notes are on the crystal's structure and ground state.", "The gap in r²SCAN is typically 20 to 30% too narrow, by our tests."], "values": {"r²SCAN_gap_without_the_coupling_eV": 2.94, "r²SCAN_gap_with_the_coupling_eV": 2.92, "valence_top_at": "zone-boundary point k = (0.5, 0, 0.5)", "conduction_bottom_at": "zone-boundary point k = (0, 0, 1)", "valence_spin_splitting_meV": 0, "valence_spin_splitting_coefficient_α_eV_Å": 0, "conduction_spin_splitting_meV": 0, "conduction_spin_splitting_coefficient_α_eV_Å": 0}, "structure": {"cell": {"a": 3.726, "b": 5.301, "c": 11.267}, "sites": [["Ba", "2a", 0, 0, 0], ["Sr", "4i", 0, 0, 0.3316], ["O", "2d", 0.5, 0, 0.5], ["O", "4j", 0.5, 0, 0.1783]], "relaxed_in": "r²SCAN", "starting_structure": "a calculated one from the Alexandria database"}, "ground_state": {"method": "r²SCAN", "program": "dft", "energy_above_hull_meV_per_atom": 25, "magnetic_order": "none"}, "notes_on_the_results": {"notes": ["Without the coupling, neither edge is a threefold level that lies clear of the other bands, so no split-off energy is given."]}, "run_times": {"this_property": ["r²SCAN+SOC single point with band energies (6 atoms, 72 k-points, with a search for the band edges over many further k-points): 8 s on 16 vCPUs (AMD EPYC)."]}}